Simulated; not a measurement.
{"material": "La(001) on B-ended HfB₂(0001) (aluminium diboride structure)", "family": "metal films on borides", "design": {"metal": "La(001)", "substrate": "HfB2(0001):B"}, "interface": "La(001) on B-ended HfB₂(0001) (aluminium diboride structure)", "metal_structure": "fcc", "model": "A clean film on a clean face, at 0 K. It is strained to a common cell with at least six of its atoms to a layer, and never to a smaller one or a multiple of that, even where the two lattices match, so it usually meets the face at many different sites. The work of adhesion is the work to part them, or twice the metal's surface energy if that is less. The contact angle follows from it by the Young–Dupré equation.", "method": "r²SCAN+rVV10 with PAW at 450 eV, in the DFT code. The learned potential PET-MAD searched for the face's reconstruction and the film's placing, and DFT relaxed the lowest that it found, with the ceramic's lower half held and the film's outer layers rigid. There is no dipole correction. Each material's crystal and surface energy, and an insulator's band edges, were calculated once beforehand, and aren't among this design's timed runs.", "check_against_measurements": {"summary": "The work of adhesion was compared with published wetting, mostly read at second hand (Samsonov 1973, Passerone 2006 and 2007, and others). Nearly all is of liquid drops, whose works were divided by 0.78, the median ratio of the liquids' measured tensions to the calculated surface energies. On 18 pairs, changes were 1.21 J/m² off, against 1.36 for predicting none. All 18 were calculated to wet fully, though 13 were measured at over 90°, perhaps on oxidised faces. Each value is then twice the metal's surface energy, whatever the substrate. With one disputed pair, Cu on TiB₂, the method is no better than predicting no change. The height is unchecked. Those pairs are all on TiB₂, ZrB₂ and HfB₂, so the other borides are unchecked, as are films of Sb, Bi and compounds.", "properties": {"work of adhesion": {"bar": "missed, with an error in a change of 1.21 J/m² where at most 0.45 was allowed, and 55% of signs right where 80% were needed", "least_change_taken_as_resolved": "1.3 J/m²"}}}, "work_of_adhesion_J_per_m2": 1.68, "work_to_part_J_per_m2": 4.4, "work_to_part_before_sides_relax_J_per_m2": 4.88, "work_to_part_by_PET_MAD_J_per_m2": 3.57, "given_back_as_sides_relax_J_per_m2": {"film": 0.34, "ceramic": 0.14}, "contact_angle_degrees": 0, "metal_surface_energy_J_per_m2": 0.84, "ceramic_surface_energy_mean_of_both_faces_J_per_m2": 4.41, "first_layer_above_highest_ceramic_atom_angstrom": 2.12, "first_layer_to_nearest_ceramic_atom": {"La–Hf": {"least_angstrom": 3.87, "mean_angstrom": 3.93, "film_atoms": 7, "film_atoms_near_the_least": 7, "near_means_within_angstrom": 0.35}, "La–B": {"least_angstrom": 2.59, "mean_angstrom": 2.7, "film_atoms": 7, "film_atoms_near_the_least": 7, "near_means_within_angstrom": 0.35}}, "in_the_top_angstrom_of_a_cell_of_the_bare_face": "2 B", "area_angstrom2": 93.5, "film_principal_strains": [0.0373, -0.0589], "angle_as_laid_between_film_shortest_in_plane_bond_and_face_shortest_repeat_degrees": 12.2, "k_mesh": [5, 2, 1], "structure_relaxed_by_PET_MAD": {"cell_angstrom": [[0.0, 5.425, 0.0], [-17.228, -2.713, 0.0], [0.0, 0.0, 30.329]], "elements": ["Hf", "Hf", "Hf", "Hf", "Hf", "Hf", "Hf", "Hf", "Hf", "Hf", "Hf", "B", "B", "B", "B", "B", "B", "B", "B", "B", "B", "B", "B", "B", "B", "B", "B", "B", "B", "B", "B", "B", "B", "Hf", "Hf", "Hf", "Hf", "Hf", "Hf", "Hf", "Hf", "Hf", "Hf", "Hf", "B", "B", "B", "B", "B", "B", "B", "B", "B", "B", "B", "B", "B", "B", "B", "B", "B", "B", "B", "B", "B", "B", "Hf", "Hf", "Hf", "Hf", "Hf", "Hf", "Hf", "Hf", "Hf", "Hf", "Hf", "B", "B", "B", "B", "B", "B", "B", "B", "B", "B", "B", "B", "B", "B", "B", "B", "B", "B", "B", "B", "B", "B", "La", "La", "La", "La", "La", "La", "La", "La", "La", "La", "La", "La", "La", "La", "La", "La", "La", "La", "La", "La", "La", "La", "La", "La", "La", "La", "La", "La"], "positions_angstrom": [[-15.662, 0.0, 5.5], [-12.529, 0.0, 5.5], [-14.095, 2.713, 5.5], [-9.397, 0.0, 5.5], [-10.963, 2.713, 5.5], [-6.264, 0.0, 5.5], [-7.831, 2.713, 5.5], [-3.132, 0.0, 5.5], [-4.698, 2.713, 5.5], [-17.228, -2.713, 5.5], [-1.566, 2.713, 5.5], [-15.661, 1.808, 7.176], [-12.529, 1.808, 7.176], [-14.095, -0.904, 7.176], [-9.396, 1.808, 7.176], [-10.962, -0.904, 7.176], [-6.264, 1.808, 7.176], [-7.83, -0.904, 7.176], [-3.132, 1.808, 7.176], [-4.698, 4.521, 7.176], [-17.227, -0.904, 7.176], [-1.566, 4.521, 7.176], [-14.096, 0.905, 7.176], [-10.964, 0.905, 7.176], [-12.53, -1.808, 7.176], [-7.831, 0.905, 7.176], [-9.398, 3.617, 7.176], [-4.699, 0.905, 7.176], [-6.265, 3.617, 7.176], [-1.567, 0.905, 7.176], [-3.133, 3.617, 7.176], [-15.662, -1.808, 7.176], [-0.0, 3.617, 7.176], [-15.662, 0.0, 8.914], [-12.529, 0.0, 8.914], [-14.096, 2.713, 8.914], [-9.397, -0.0, 8.914], [-10.963, 2.713, 8.914], [-6.265, 0.0, 8.914], [-7.831, 2.713, 8.914], [-3.132, 0.0, 8.914], [-4.698, 2.713, 8.914], [0.0, 0.0, 8.914], [-1.566, 2.713, 8.914], [-15.655, 1.806, 10.674], [-12.537, 1.807, 10.662], [-14.1, -0.907, 10.674], [-9.391, 1.81, 10.647], [-10.965, -0.903, 10.647], [-6.263, 1.805, 10.661], [-7.822, -0.907, 10.656], [-3.136, 1.81, 10.648], [-4.705, 4.519, 10.656], [0.011, 1.807, 10.661], [-1.562, 4.523, 10.647], [-14.099, 0.906, 10.674], [-10.964, 0.902, 10.647], [-12.537, -1.808, 10.661], [-7.821, 0.906, 10.656], [-9.391, 3.615, 10.648], [-4.704, 0.906, 10.656], [-6.263, 3.62, 10.661], [-1.562, 0.902, 10.647], [-3.135, 3.615, 10.648], [-15.654, -1.806, 10.674], [0.011, 3.618, 10.662], [-15.659, 0.002, 12.457], [-12.538, 0.001, 12.408], [-14.094, 2.714, 12.458], [-9.379, 0.002, 12.367], [-10.965, 2.714, 12.366], [-6.262, 0.001, 12.434], [-7.816, 2.714, 12.411], [-3.146, 0.002, 12.367], [-4.708, 2.714, 12.412], [0.014, 0.002, 12.407], [-1.56, 2.714, 12.365], [-15.696, 1.818, 14.202], [-12.481, 1.809, 14.143], [-14.056, -0.894, 14.202], [-9.416, 1.801, 14.03], [-10.929, -0.91, 13.997], [-6.262, 1.822, 14.192], [-7.849, -0.905, 14.139], [-3.107, 1.802, 14.034], [-4.673, 4.521, 14.139], [-17.27, -0.904, 14.141], [-1.593, 4.515, 13.995], [-14.056, 0.899, 14.203], [-10.928, 0.915, 14.0], [-12.479, -1.806, 14.143], [-7.85, 0.908, 14.142], [-9.416, 3.628, 14.032], [-4.672, 0.908, 14.14], [-6.261, 3.608, 14.192], [-1.594, 0.914, 13.997], [-3.106, 3.627, 14.035], [-15.694, -1.813, 14.202], [-0.043, 3.619, 14.143], [-14.038, 2.718, 16.312], [-11.761, 5.422, 16.26], [-18.001, 2.712, 16.261], [-15.718, 5.425, 16.314], [-23.482, 2.716, 16.266], [-21.443, 5.424, 16.229], [-25.555, 5.426, 16.23], [-13.515, 5.393, 19.487], [-11.139, 2.693, 19.368], [-18.632, 5.413, 19.37], [-16.249, 2.683, 19.473], [-23.5, 5.402, 19.435], [-20.864, 2.691, 19.396], [-26.13, 2.698, 19.392], [-13.649, 2.689, 22.214], [-11.188, 5.402, 22.214], [-18.571, 2.689, 22.214], [-16.11, 5.402, 22.214], [-23.493, 2.689, 22.214], [-21.032, 5.402, 22.214], [-25.954, 5.402, 22.214], [-13.649, 5.402, 24.829], [-11.188, 2.689, 24.829], [-18.571, 5.402, 24.829], [-16.11, 2.689, 24.829], [-23.493, 5.402, 24.829], [-21.032, 2.689, 24.829], [-25.954, 2.689, 24.829]]}, "structure_relaxed_by_DFT": {"cell_angstrom": [[0.0, 5.425, 0.0], [-17.228, -2.713, 0.0], [0.0, 0.0, 30.329]], "elements": ["Hf", "Hf", "Hf", "Hf", "Hf", "Hf", "Hf", "Hf", "Hf", "Hf", "Hf", "B", "B", "B", "B", "B", "B", "B", "B", "B", "B", "B", "B", "B", "B", "B", "B", "B", "B", "B", "B", "B", "B", "Hf", "Hf", "Hf", "Hf", "Hf", "Hf", "Hf", "Hf", "Hf", "Hf", "Hf", "B", "B", "B", "B", "B", "B", "B", "B", "B", "B", "B", "B", "B", "B", "B", "B", "B", "B", "B", "B", "B", "B", "Hf", "Hf", "Hf", "Hf", "Hf", "Hf", "Hf", "Hf", "Hf", "Hf", "Hf", "B", "B", "B", "B", "B", "B", "B", "B", "B", "B", "B", "B", "B", "B", "B", "B", "B", "B", "B", "B", "B", "B", "La", "La", "La", "La", "La", "La", "La", "La", "La", "La", "La", "La", "La", "La", "La", "La", "La", "La", "La", "La", "La", "La", "La", "La", "La", "La", "La", "La"], "positions_angstrom": [[-15.662, 0.0, 5.5], [-12.529, 0.0, 5.5], [-14.095, 2.713, 5.5], [-9.397, 0.0, 5.5], [-10.963, 2.713, 5.5], [-6.264, 0.0, 5.5], [-7.831, 2.713, 5.5], [-3.132, 0.0, 5.5], [-4.698, 2.713, 5.5], [-17.228, -2.713, 5.5], [-1.566, 2.713, 5.5], [-15.661, 1.808, 7.176], [-12.529, 1.808, 7.176], [-14.095, -0.904, 7.176], [-9.396, 1.808, 7.176], [-10.962, -0.904, 7.176], [-6.264, 1.808, 7.176], [-7.83, -0.904, 7.176], [-3.132, 1.808, 7.176], [-4.698, 4.521, 7.176], [-17.227, -0.904, 7.176], [-1.566, 4.521, 7.176], [-14.096, 0.905, 7.176], [-10.964, 0.905, 7.176], [-12.53, -1.808, 7.176], [-7.831, 0.905, 7.176], [-9.398, 3.617, 7.176], [-4.699, 0.905, 7.176], [-6.265, 3.617, 7.176], [-1.567, 0.905, 7.176], [-3.133, 3.617, 7.176], [-15.662, -1.808, 7.176], [-0.0, 3.617, 7.176], [-15.662, 0.0, 8.914], [-12.529, 0.0, 8.914], [-14.096, 2.713, 8.914], [-9.397, 0.0, 8.914], [-10.963, 2.713, 8.914], [-6.265, 0.0, 8.914], [-7.831, 2.713, 8.914], [-3.132, 0.0, 8.914], [-4.698, 2.713, 8.914], [0.0, 0.0, 8.914], [-1.566, 2.713, 8.914], [-15.657, 1.809, 10.669], [-12.539, 1.808, 10.659], [-14.101, -0.904, 10.67], [-9.392, 1.809, 10.647], [-10.966, -0.904, 10.645], [-6.265, 1.808, 10.665], [-7.824, -0.904, 10.655], [-3.138, 1.809, 10.648], [-4.706, 4.522, 10.655], [0.009, 1.809, 10.658], [-1.564, 4.522, 10.644], [-14.101, 0.903, 10.67], [-10.966, 0.903, 10.645], [-12.539, -1.809, 10.659], [-7.824, 0.903, 10.655], [-9.392, 3.616, 10.648], [-4.706, 0.903, 10.655], [-6.265, 3.617, 10.665], [-1.564, 0.903, 10.645], [-3.138, 3.616, 10.647], [-15.657, -1.809, 10.67], [0.009, 3.617, 10.659], [-15.662, -0.0, 12.442], [-12.534, -0.0, 12.398], [-14.097, 2.712, 12.442], [-9.388, -0.001, 12.36], [-10.966, 2.712, 12.354], [-6.265, -0.001, 12.434], [-7.826, 2.712, 12.407], [-3.141, -0.0, 12.359], [-4.704, 2.712, 12.407], [0.004, -0.001, 12.398], [-1.564, 2.712, 12.354], [-15.695, 1.812, 14.186], [-12.492, 1.812, 14.122], [-14.064, -0.901, 14.186], [-9.422, 1.805, 14.035], [-10.938, -0.913, 13.994], [-6.267, 1.817, 14.18], [-7.852, -0.905, 14.131], [-3.108, 1.806, 14.038], [-4.677, 4.52, 14.13], [-17.267, -0.901, 14.122], [-1.592, 4.512, 13.991], [-14.064, 0.899, 14.186], [-10.938, 0.911, 13.994], [-12.493, -1.814, 14.121], [-7.852, 0.903, 14.133], [-9.422, 3.618, 14.035], [-4.677, 0.904, 14.13], [-6.267, 3.606, 14.179], [-1.592, 0.912, 13.991], [-3.108, 3.618, 14.038], [-15.695, -1.813, 14.186], [-0.039, 3.612, 14.122], [-14.044, 2.71, 16.33], [-11.708, 5.424, 16.301], [-18.068, 2.711, 16.301], [-15.716, 5.423, 16.33], [-23.475, 2.71, 16.3], [-21.414, 5.424, 16.301], [-25.6, 5.422, 16.304], [-13.587, 5.401, 19.623], [-11.18, 2.706, 19.534], [-18.592, 5.424, 19.538], [-16.102, 2.688, 19.622], [-23.505, 5.402, 19.547], [-21.002, 2.695, 19.562], [-26.012, 2.694, 19.554], [-13.652, 2.698, 22.023], [-11.19, 5.41, 22.023], [-18.574, 2.698, 22.023], [-16.113, 5.41, 22.023], [-23.496, 2.698, 22.023], [-21.035, 5.41, 22.023], [-25.957, 5.41, 22.023], [-13.652, 5.41, 24.638], [-11.19, 2.698, 24.638], [-18.574, 5.41, 24.638], [-16.113, 2.698, 24.638], [-23.496, 5.41, 24.638], [-21.035, 2.698, 24.638], [-25.957, 2.698, 24.638]]}, "work_of_adhesion_is_capped": "The calculated work to part is larger than the metal's own work of cohesion, so the work of adhesion is the latter. The work to part is the interface's, and a margin of under about 0.1 J/m² doesn't settle which would break first.", "run_times": ["search of a film's placings with PET-MAD (127 atoms): 53 s on 16 vCPUs (AMD EPYC).", "r²SCAN+rVV10 relaxation of a slab, 5 runs (28 to 127 atoms): 55 to 1,257 s each on 16 vCPUs (AMD EPYC, Intel Xeon)."]}